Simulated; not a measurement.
{"formula": "Yb2Ti2O7", "space_group": "Fd-3m", "property": "relaxed structure and ground state", "method": {"name": "r²SCAN+D3", "program": "dft", "in_general": "The crystal is relaxed with density functional theory in a plane-wave PAW code, using r²SCAN+D3, with spin. That is r²SCAN, a meta-GGA functional, with the D3(BJ) correction for dispersion forces. DFT starts from a learned potential's guess (PET-MAD or PET-OMat) where that lies near the starting structure, and from the starting structure too where the guess goes far. A few collinear magnetic orders are tried wherever a moment survives, and the relaxation keeps the starting symmetry unless such an order lowers it. All this is at 0 K, for perfectly ordered crystals, without zero-point energy, spin–orbit coupling or a Hubbard U. D3 adds an attraction between pairs of atoms, whose strength goes by their elements and their numbers of neighbours. It is used with Becke–Johnson damping and without its three-body term. D4 has one, but its pair terms differ too, since they depend on charges and have other fitted numbers. In the binding between layers, chains or molecules, that difference outweighed the triples in about half of 38 crystals that we compared. For some elements the pairs' strength can change abruptly with the number of neighbours, which put steps of up to 75 meV per atom in the energies of their measured crystals as we scaled the cells. Such steps turned up with Cr, Mn, Fe, Co, Ni, Ge, Mo, Tc, Ru, Pd, In, Sn, W, Re, Tl and Pb, though seldom with some of them.", "caveats": ["r²SCAN binds trivalent Yb too weakly, by about 0.6 eV for each Yb atom beyond its usual error, and divalent YbCl₂ by 0.4, in our tests against measurement. It also puts Yb's filled 4f levels too high, which narrows the gap of a compound of divalent Yb or closes it."]}, "notes": ["r²SCAN binds trivalent Yb too weakly, by about 0.6 eV for each Yb atom beyond its usual error, and divalent YbCl₂ by 0.4, in our tests against measurement. It also puts Yb's filled 4f levels too high, which narrows the gap of a compound of divalent Yb or closes it."], "caution": "Some of these results are doubtful; see the notes after them.", "structure": {"origin_choice": 2, "cell": {"a": 9.987}, "sites": [["Yb", "16c", 0, 0, 0], ["Ti", "16d", 0.5, 0.5, 0.5], ["O", "8a", 0.125, 0.125, 0.125], ["O", "48f", 0.4182, 0.125, 0.125]], "relaxed_in": "r²SCAN+D3", "starting_structure": "a measured one from the Crystallography Open Database", "before_relaxation": {"space_group": "Fd-3m", "origin_choice": 2, "cell": {"a": 10.034}, "sites": [["Yb", "16c", 0, 0, 0], ["Ti", "16d", 0.5, 0.5, 0.5], ["O", "8a", 0.125, 0.125, 0.125], ["O", "48f", 0.419, 0.125, 0.125]]}}, "values": {"volume_Å3_per_atom": 11.32, "density_g_per_cm3": 7.39, "formation_energy_eV_per_atom": -3.484, "band_gap_eV": 0.69, "least_direct_gap_eV": 0.69, "magnetic_order": "ferromagnetic", "net_spin_moment_μB_per_formula_unit": 2.0, "largest_atomic_spin_moment_μB": 0.9}, "measured": ["Measured at 293 K: a = 10.034 Å (Uno et al., Journal of the Ceramic Society of Japan 126, 341, 2018; COD 1549366). The relaxed volume is 1.4% smaller. In the measured cell, the relaxed fractional coordinates put every atom within 0.01 Å of its measured place."], "notes_on_the_results": {"notes": ["Relaxed Yb₂Ti₂O₇: space group Fd-3m, 22 atoms in the primitive cell, 11.32 Å³ per atom, 7.39 g/cm³", "Neighbours: Yb has 8 O (2 at 2.16 and 6 at 2.44 Å, the nearest two 180° apart). Ti has 6 O at 1.95 Å [TiO₆ octahedron, angles 83 to 97°]. O1 has 4 Yb at 2.16 Å. O2 has 2 Ti at 1.95 Å (130° apart) and 2 Yb at 2.44 Å. The shortest Yb–Yb distance is 3.53 Å, Yb–Ti 3.53 Å and Ti–Ti 3.53 Å.", "Formation energy: −3.484 eV per atom, from fcc Yb (space group Fm-3m), ω-Ti (space group P6/mmm; r²SCAN+D3 puts this form 22 meV per atom lower than hcp Ti) and O₂ molecules.", "Magnetism: undecided, since the lowest states are too close to rank with confidence. One has opposed spins and no net moment, and the results here are for another, which is ferromagnetic, with a net moment of 2.00 μB per formula unit (μ₀M = 0.187 T). The moments within atomic spheres, whose radii are about 0.4 of each atom's shortest bond and so grow with it, are Yb 0.90, O1 0.06 μB.", "This is the lowest state found from six collinear starts. On the structure relaxed from parallel spins, rougher runs with fewer k-points give the states these energies in meV per Yb, by the share of Yb–Yb pairs that are opposed: parallel, 0; 1/3 at 3.53 Å and 2/3 at 6.12 Å, +0.7; half at 3.53 Å and half at 6.12 Å, +1.1; 2/3 at 3.53 Å and 1/3 at 6.12 Å, +1.3. With the full k-points, and relaxed only where that promised a gain, the best other state lies 0.7 meV per Yb higher. The gap depends on the order: in r²SCAN+D3 and on the same k-points, the other state, with opposed spins and no net moment, has a gap that is 0.08 eV wider. In the rougher runs, an opposed order at +1.3 meV per Yb has a gap in r²SCAN+D3 that is 0.14 eV wider than parallel spins'. The list leaves out further states, from +1.4 up.", "Band gap (r²SCAN+D3): 0.69 eV, direct, at Γ. Both edges belong to the minority spin."]}, "run_times": {"this_calculation": ["r²SCAN+D3 single point, 6 runs (22 atoms): from 6 s (4×4×4 k-mesh, light settings) to 57 s (6×6×6 k-mesh, spin-polarised) on 4 vCPUs (AMD EPYC), summing to 3.1 min.", "r²SCAN+D3 single point, 4 runs (spin-polarised): from 24 s (44 atoms, 32 k-points, light settings) to 2.4 min (44 atoms, 108 k-points) on 16 vCPUs (AMD EPYC), summing to 3.7 min.", "r²SCAN+D3 relaxation (22 atoms, 4×4×4 k-mesh, spin-polarised, 6 steps): 34 s on 16 vCPUs (AMD EPYC).", "r²SCAN+D3 single point with band energies, 2 runs (22 atoms, 6×6×6 k-mesh, spin-polarised): 27 s (bands at 2 k-points) and 52 s (bands at 29 k-points) on 16 vCPUs (Intel Xeon).", "s-dftd3, D3 dispersion energies at several volumes (22 atoms): 1 s on 4 vCPUs (Intel Xeon).", "Together these used 1.7 vCPU-hours."]}}